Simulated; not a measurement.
{"formula": "Cu2WTe4", "space_group": "P-42m", "property": "relaxed structure and formation energy", "method": {"name": "r²SCAN+rVV10", "program": "dft", "known_error": "On layered crystals in our tests, it missed measured formation enthalpies by 0.08 eV per atom and volumes by 1.9% on average. Its competing phases and elements may have used any of our builds. Put on one zero, their energies agreed within 0.13 meV per atom in nine of ten, but about one magnetic run in fifty ended in another state."}, "notes": ["A learned potential took the relaxation's first steps, and DFT finished it. No distortion of lower symmetry was looked for, except any that an order of spins or orbitals brings, so the crystal may be unstable against one.", "The values with spin–orbit coupling rest on a further run, with no atom moved. All the others leave it out.", "The hull is built from a list of measured and predicted phases of these elements, in the same method. Most of those were relaxed by a learned potential and then loosely by DFT, which in a few left the potential's cell as it was.", "In our tests the cohesive energies of 22 transition metals missed by 0.4 eV per atom on average, and a compound carries its elements' errors in proportion.", "The formation energy is relative to fcc Cu, bcc W and trigonal Te.", "r²SCAN+rVV10 puts Cu's and Ag's filled d levels too high, so such a compound's gap is typically 0.6 to 1.1 eV too narrow, and can close."], "caution": "Some of these results are doubtful; see the notes after them.", "values": {"formation_energy_eV_per_atom": -0.044, "energy_above_hull_meV_per_atom": 45, "cohesive_energy_eV_per_atom": 3.85, "band_gap_eV": 0.48, "gap_is_direct": false, "least_direct_gap_eV": 0.83, "density_g_per_cm3": 6.88, "volume_Å3_per_atom": 28.32, "magnetic_order": "none", "formation_energy_with_spin_orbit_eV_per_atom": -0.037, "band_gap_with_spin_orbit_eV": 0.42, "least_direct_gap_with_spin_orbit_eV": 0.87, "dimensions_of_bonding": 2, "is_polar": false, "nearest_neighbours_Å": {"Cu–Te": 2.57, "W–Te": 2.57}, "neighbours": {"Cu": "4 Te at 2.57 Å and 2 W at 2.87 Å [CuTe₄ tetrahedron, angles 104 to 112°]", "W": "4 Te at 2.57 Å and 4 Cu at 2.87 Å [WTe₄ tetrahedron, angles 104 to 112°]", "Te": "1 W at 2.57 Å and 2 Cu at 2.57 Å"}, "lowest_mixture_of_other_formulas": [{"formula": "CuTe", "space_group": "Pmmn", "share_of_atoms": 0.571, "formation_energy_eV_per_atom": -0.069, "structure_is_from": "the Materials Project"}, {"formula": "WTe2", "space_group": "Pmn2_1", "share_of_atoms": 0.429, "formation_energy_eV_per_atom": -0.115, "structure_is_from": "the Materials Project"}], "energy_above_that_mixture_meV_per_atom": 45}, "structure": {"cell": {"a": 5.734, "c": 6.03}, "sites": [["Cu", "2e", 0.5, 0, 0], ["W", "1a", 0, 0, 0], ["Te", "4n", 0.2499, 0.2499, 0.2611]], "relaxed_in": "r²SCAN+rVV10", "before_relaxation": {"source": "a guess, made by putting other elements into another crystal's structure, and relaxing or resizing it with learned potentials", "space_group": "P-42m", "cell": {"a": 5.817, "c": 6.14}, "sites": [["Cu", "2e", 0.5, 0, 0], ["W", "1a", 0, 0, 0], ["Te", "4n", 0.2482, 0.2482, 0.2554]]}}, "notes_on_the_results": {"notes": ["With a gap as narrow as this crystal's, r²SCAN+rVV10 can put the wrong valley lowest, as it does in Ge.", "Through its 4 Te, Cu shares edges with 2 W, and corners with 4 Cu (Cu–Te–Cu 104°). Through its 4 Te, W shares edges with 4 Cu.", "The strongest bonds, judged by their lengths, form layers, and the shortest contact between those is Te–Te at 4.06 Å.", "Another structure of this formula, one built by analogy with a form of Cu₂WSe₄, in space group I-42m, lies 10 meV per atom below the crystal. That structure has a formation energy of −0.055 eV per atom and 27.8 Å³ per atom, and is listed with 7 atoms in its primitive cell. On its own mesh of k-points, that structure's gap is 0.8 eV in r²SCAN+rVV10 (a full calculation, which looks between those k-points, may find it up to 1 eV narrower, or closed).", "The relaxed crystal is itself among the listed phases, one built by analogy with a form of Cu₂WS₄.", "No moments survive from a start with parallel spins.", "The band gap is indirect, from A to X. The least direct gap lies at M."]}, "run_times": {"relaxation_and_ground_state": ["The learned potential PET-MAD, first guess at the structure, which DFT may not use (7 atoms): 18 s on 4 vCPUs (AMD EPYC).", "r²SCAN+rVV10 single point, 3 runs (7 atoms): from 8 s (54 k-points) to 17 s (256 k-points) on 4 vCPUs (AMD EPYC), summing to 40 s.", "r²SCAN+rVV10 relaxation (7 atoms, 5×5×5 k-mesh, 7 steps): 28 s on 4 vCPUs (AMD EPYC).", "r²SCAN+rVV10 relaxation (7 atoms, 192 k-points, 2 steps): 9 s on 16 vCPUs (AMD EPYC).", "r²SCAN+rVV10 single point with band energies, 3 runs (7 atoms, 108 k-points): from 10 s (bands at 7 k-points) to 27 s (bands at 89 k-points) on 4 vCPUs (AMD EPYC), summing to 53 s.", "r²SCAN+rVV10+SOC single point with band energies (7 atoms, 54 k-points, bands at 11 k-points): 8 s on 16 vCPUs (AMD EPYC).", "Together these used 14 vCPU-minutes."]}}